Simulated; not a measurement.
{"material": "amorphous SiO₂/largely crystalline HfO₂ with an oxide layer of 75% Li and 25% Y", "family": "dipole layers between amorphous silica and largely crystalline hafnia", "design": {"dopant": "Y", "codopant": "Li", "share": 75}, "added_cations_1e14_per_cm2": {"Li": 5.44, "Y": 1.81}, "method": "Learned potentials made this structure. NEP89 quenched the two films, and PET-MAD relaxed them, and then, with every mass set to 25 u, melted the middle of the stack at 5000 K, held it at 3200 K for 4.5 ps, cooled it to 1400 K in 9 ps and then to 100 K, and relaxed it. r²SCAN at 500 eV (PAW, Γ point, dipole correction) then relaxed it for up to 12 steps, towards 0.12 eV/Å. Atoms tagged 0 stayed where the potentials put them, and those tagged 2 moved as one body. The undoped stacks' and crystalline oxides' values were calculated beforehand in the DFT code, with the same PAW files. A threshold shift is the vacuum step of a blank, which is the same stack with a layer of HfO₂, less this stack's.", "check_against_measurements": "This method missed its check: for six elements, differences between mean shifts were 0.32 V off, where 0.25 was allowed and predicting no change gives 0.44. That supports a large change's direction, and not its size. The other quantities are unchecked. No measured shift was compared for Li. Measured with Y alone, in other stacks: −0.14 V for 0.1 nm of its oxide, and −0.22 V for 0.7 nm (Zheng et al., IEEE Transactions on Electron Devices, 2022).", "limits": "There is no silicon channel, gate metal or fixed charge, and the layer was put at the interface by hand. The potentials have no explicit long-range electrostatics. PET-MAD's energies favour large dipoles more than r²SCAN's do, so it probably exaggerates differences between layers. The slab's free faces can set its gap. The melt's height is fixed by an assumed volume for each oxide, which the added thickness mostly repeats.", "note": "This is one small glass. Its step scatters from glass to glass by 0.6 to 1.2 V, depending on the layer, so only the mean of many is a prediction. A state's shares are as the DFT code divides it among the atoms, and another division would give other shares.", "zero_of_the_shifts": "The blank only adds HfO₂ to HfO₂, which should shift nothing, yet its vacuum step lies 0.26 ± 0.05 V from that of the stack with no layer, for an unknown cause. So the zero of these shifts is unsure by about that much, and those from the blank were mostly more negative than the measured ones.", "threshold_shift_of_all_cells_V": {"mean": -0.751, "standard_error": 0.082, "cells": 127, "mean_from_the_stack_with_no_layer": -0.49}, "r2SCAN": {"vacuum_step_hafnia_less_silica_eV": 0.335, "slab_gap_eV": 3.888, "highest_filled_state_shares": {"Si": 0.0, "O": 0.95, "Hf": 0.03, "Y": 0.0, "Li": 0.01}, "lowest_empty_state_shares": {"Si": 0.25, "O": 0.7, "Hf": 0.01, "Y": 0.0, "Li": 0.04}, "threshold_shift_V": -1.731, "largest_force_left_eV_per_angstrom": 0.116, "dopants": {"Li": {"effective_coordination_number": 3.12, "oxygen_bond_angstrom": 1.966, "share_of_its_oxygens_on_Si": 0.76, "share_of_its_oxygens_on_Hf": 0.38}, "Y": {"effective_coordination_number": 4.76, "oxygen_bond_angstrom": 2.266, "share_of_its_oxygens_on_Si": 0.25, "share_of_its_oxygens_on_Hf": 0.83}}, "Si_O_Si_bridges": 44, "oxygens_on_one_Si": 9, "O_O_bonds": 0}, "structure_from_the_learned_potentials": {"cell_angstrom": [10.5, 10.5, 28.0], "elements": "Si O O Si O O O O O O O O O O Si O O O O Si O Si O Si O O O Si O O Si O Si Si O O O O O Si O O Si Si Si Si Si O O O O O O Si Si O O O Si Si Si Si O O O O O O Si Si O O O O Hf O O Hf Hf O O Hf O O O O O Hf Hf O O Hf Hf O O Hf O O O O O Hf O O O Hf Hf Hf O O Hf O O O Hf O O O O O O O O Hf O Hf Hf Hf Hf O O O O O O O O Hf Hf Hf Hf O O O O Y O Li Y Li Li Li O Li O Li O O", "tags": "10011111001101001000000010101101100110010001010000011001001111001111100122122122222111111222112121112121222112121222112211221121211122121222111111111111111111", "positions_angstrom": [[5.72, 5.463, 9.949], [6.033, 1.217, 6.364], [3.886, 8.082, 8.68], [3.383, 4.797, 11.845], [1.248, 1.558, 12.274], [0.293, 7.053, 11.873], [10.346, 0.752, 9.427], [6.384, 6.81, 10.445], [4.447, 2.524, 8.091], [1.002, 2.716, 5.328], [3.414, 3.196, 12.25], [8.431, 2.819, 11.869], [8.086, 0.843, 8.05], [1.382, 7.626, 9.686], [3.244, 1.565, 8.621], [6.092, 9.52, 7.897], [1.898, 5.208, 11.444], [9.304, 9.105, 8.099], [6.905, 5.936, 6.093], [1.547, 9.244, 5.931], [5.449, 5.414, 8.343], [9.769, 4.477, 8.56], [0.288, 3.91, 7.46], [2.596, 6.413, 6.054], [7.833, 8.649, 12.724], [10.462, 9.365, 5.652], [8.176, 9.88, 10.381], [6.982, 0.121, 7.067], [2.883, 8.303, 11.596], [6.612, 4.19, 10.459], [2.14, 1.703, 5.942], [0.02, 4.624, 13.002], [4.504, 7.249, 13.663], [4.805, 9.402, 8.868], [7.857, 9.764, 5.998], [8.866, 3.406, 9.35], [4.842, 8.694, 12.975], [8.753, 5.523, 7.87], [1.642, 5.239, 5.456], [2.762, 1.8, 11.704], [5.622, 3.816, 6.192], [9.032, 7.354, 6.036], [8.516, 5.862, 6.306], [8.033, 10.12, 12.06], [4.952, 2.414, 6.54], [0.483, 0.081, 12.566], [9.152, 8.893, 6.464], [4.192, 6.049, 6.035], [2.104, 0.169, 5.39], [2.278, 7.878, 5.349], [9.487, 4.816, 5.445], [2.68, 1.994, 10.059], [0.726, 9.602, 11.3], [5.515, 5.344, 6.708], [2.284, 7.912, 8.432], [5.111, 9.475, 10.452], [2.138, 6.531, 7.609], [2.01, 1.713, 7.579], [9.07, 10.468, 9.072], [1.298, 8.125, 11.228], [0.14, 5.416, 11.556], [8.18, 3.946, 10.776], [3.814, 0.082, 8.458], [1.738, 9.137, 7.535], [0.289, 5.019, 9.743], [9.408, 0.4, 12.539], [4.184, 5.097, 10.459], [3.582, 0.425, 11.972], [4.094, 9.406, 11.74], [0.465, 4.179, 5.87], [3.65, 2.209, 5.593], [4.114, 5.761, 12.963], [7.338, 10.07, 22.606], [2.09, 3.059, 22.623], [5.252, 8.364, 18.036], [2.091, 10.063, 22.611], [4.534, 6.556, 22.672], [2.0, 8.282, 18.49], [5.963, 3.059, 21.132], [9.778, 3.063, 22.669], [7.338, 3.066, 22.599], [0.718, 10.064, 21.14], [9.78, 6.566, 22.663], [1.0, 9.914, 13.892], [5.805, 1.22, 16.881], [8.362, 2.403, 17.31], [3.574, 6.86, 17.867], [2.702, 6.164, 16.247], [7.044, 4.886, 18.443], [2.09, 6.566, 22.622], [4.534, 3.054, 22.667], [0.72, 3.065, 21.148], [0.285, 4.862, 18.339], [8.581, 10.461, 17.97], [10.103, 4.814, 20.854], [4.373, 2.21, 16.061], [2.126, 8.311, 20.66], [1.028, 9.981, 19.041], [6.097, 9.915, 19.025], [5.972, 6.837, 14.205], [7.375, 8.313, 20.655], [9.328, 0.933, 16.362], [10.101, 8.315, 20.848], [0.84, 6.615, 19.041], [2.13, 4.816, 20.667], [8.633, 8.314, 22.237], [3.382, 1.306, 22.245], [7.058, 1.269, 18.379], [3.211, 2.267, 17.693], [7.376, 4.821, 20.65], [1.721, 1.359, 18.449], [4.533, 10.056, 22.67], [6.254, 8.395, 16.416], [9.779, 10.064, 22.662], [8.629, 1.314, 22.234], [7.373, 1.314, 20.648], [0.833, 0.782, 16.702], [6.133, 6.629, 18.946], [10.102, 1.317, 20.85], [4.847, 1.307, 20.848], [8.9, 5.362, 11.223], [3.471, 0.905, 15.05], [4.852, 4.81, 20.857], [3.382, 8.306, 22.245], [6.247, 3.135, 19.018], [5.843, 4.829, 14.817], [8.63, 4.814, 22.237], [7.578, 8.369, 14.842], [5.964, 10.06, 21.137], [0.661, 2.981, 18.977], [0.982, 5.034, 16.485], [6.65, 4.944, 16.52], [2.126, 1.319, 20.66], [4.85, 8.308, 20.854], [1.472, 7.872, 16.611], [7.34, 6.565, 22.616], [8.414, 10.117, 15.191], [0.721, 6.564, 21.145], [5.969, 6.56, 21.142], [3.385, 4.807, 22.25], [7.516, 2.314, 13.608], [7.559, 4.433, 13.82], [3.357, 7.486, 14.779], [3.94, 4.602, 15.686], [8.8, 6.922, 15.064], [9.431, 4.905, 14.905], [3.485, 9.454, 17.754], [7.335, 8.218, 9.773], [2.286, 9.742, 15.543], [0.527, 2.154, 8.769], [7.666, 6.8, 11.962], [2.109, 5.426, 9.524], [8.947, 5.191, 18.011], [10.212, 2.746, 12.858], [9.187, 2.394, 14.684], [8.295, 9.001, 19.085], [6.903, 0.646, 12.579], [5.725, 2.807, 14.5]]}, "structure_after_r2SCAN": {"cell_angstrom": [10.5, 10.5, 28.0], "elements": "Si O O Si O O O O O O O O O O Si O O O O Si O Si O Si O O O Si O O Si O Si Si O O O O O Si O O Si Si Si Si Si O O O O O O Si Si O O O Si Si Si Si O O O O O O Si Si O O O O Hf O O Hf Hf O O Hf O O O O O Hf Hf O O Hf Hf O O Hf O O O O O Hf O O O Hf Hf Hf O O Hf O O O Hf O O O O O O O O Hf O Hf Hf Hf Hf O O O O O O O O Hf Hf Hf Hf O O O O Y O Li Y Li Li Li O Li O Li O O", "tags": "10011111001101001000000010101101100110010001010000011001001111001111100122122122222111111222112121112121222112121222112211221121211122121222111111111111111111", "positions_angstrom": [[5.646, 5.25, 9.959], [6.033, 1.217, 6.364], [3.886, 8.082, 8.68], [3.339, 4.627, 11.8], [1.223, 1.442, 12.238], [0.269, 6.939, 11.855], [10.298, 0.698, 9.496], [6.187, 6.511, 10.734], [4.447, 2.524, 8.091], [1.002, 2.716, 5.328], [3.375, 3.054, 12.297], [8.474, 2.619, 11.721], [8.086, 0.843, 8.05], [1.403, 7.554, 9.681], [3.244, 1.565, 8.621], [6.092, 9.52, 7.897], [1.86, 5.071, 11.448], [9.304, 9.105, 8.099], [6.905, 5.936, 6.093], [1.547, 9.244, 5.931], [5.449, 5.414, 8.343], [9.769, 4.477, 8.56], [0.288, 3.91, 7.46], [2.596, 6.413, 6.054], [7.749, 8.549, 12.586], [10.462, 9.365, 5.652], [8.094, 9.863, 10.368], [6.982, 0.121, 7.067], [2.837, 8.231, 11.619], [6.605, 3.971, 10.326], [2.14, 1.703, 5.942], [-0.026, 4.513, 12.994], [4.555, 7.06, 13.549], [4.805, 9.402, 8.868], [7.857, 9.764, 5.998], [8.905, 3.32, 9.251], [4.882, 8.528, 12.899], [8.753, 5.523, 7.87], [1.642, 5.239, 5.456], [2.738, 1.687, 11.688], [5.622, 3.816, 6.192], [9.032, 7.354, 6.036], [8.516, 5.862, 6.306], [8.015, 10.056, 12.021], [4.952, 2.414, 6.54], [0.457, -0.027, 12.519], [9.152, 8.893, 6.464], [4.192, 6.049, 6.035], [2.104, 0.169, 5.39], [2.278, 7.878, 5.349], [9.487, 4.816, 5.445], [2.667, 1.946, 10.062], [0.661, 9.49, 11.258], [5.515, 5.344, 6.708], [2.284, 7.912, 8.432], [5.117, 9.374, 10.462], [2.138, 6.531, 7.609], [2.01, 1.713, 7.579], [9.024, 10.42, 9.086], [1.259, 8.024, 11.222], [0.096, 5.303, 11.555], [8.179, 3.775, 10.673], [3.814, 0.082, 8.458], [1.738, 9.137, 7.535], [0.274, 4.998, 9.744], [9.384, 0.298, 12.541], [4.106, 4.786, 10.369], [3.568, 0.32, 11.93], [4.072, 9.298, 11.744], [0.465, 4.179, 5.87], [3.65, 2.209, 5.593], [4.106, 5.626, 12.831], [7.618, 9.747, 22.45], [2.37, 2.736, 22.467], [5.404, 8.076, 17.938], [2.37, 9.741, 22.455], [4.814, 6.233, 22.516], [2.168, 8.011, 18.379], [6.243, 2.736, 20.975], [10.058, 2.74, 22.513], [7.618, 2.744, 22.443], [0.998, 9.742, 20.983], [10.059, 6.244, 22.507], [1.015, 9.808, 13.826], [6.232, 0.793, 16.668], [8.694, 2.135, 17.281], [3.726, 6.635, 17.725], [2.788, 5.961, 16.127], [7.277, 4.574, 18.311], [2.37, 6.244, 22.465], [4.814, 2.731, 22.511], [1.0, 2.743, 20.992], [0.499, 4.535, 18.226], [8.866, 10.153, 17.798], [10.383, 4.491, 20.698], [4.717, 1.637, 15.895], [2.406, 7.989, 20.503], [1.222, 9.707, 18.896], [6.376, 9.594, 18.869], [6.037, 6.628, 14.044], [7.654, 7.991, 20.498], [9.558, 0.685, 16.216], [10.381, 7.992, 20.692], [1.099, 6.277, 18.888], [2.409, 4.494, 20.51], [8.912, 7.992, 22.08], [3.662, 0.984, 22.088], [7.372, 0.951, 18.272], [3.528, 1.887, 17.465], [7.656, 4.499, 20.494], [2.031, 1.035, 18.3], [4.813, 9.734, 22.514], [6.355, 8.104, 16.295], [10.059, 9.742, 22.506], [8.909, 0.991, 22.077], [7.653, 0.992, 20.492], [1.062, 0.544, 16.558], [6.345, 6.302, 18.77], [10.382, 0.995, 20.693], [5.126, 0.985, 20.692], [8.864, 5.184, 11.172], [3.871, 0.304, 14.885], [5.132, 4.488, 20.7], [3.662, 7.983, 22.089], [6.482, 2.811, 18.843], [5.944, 4.654, 14.787], [8.91, 4.491, 22.08], [7.639, 8.213, 14.707], [6.244, 9.737, 20.981], [0.996, 2.668, 18.816], [1.109, 4.778, 16.354], [7.067, 4.616, 16.318], [2.406, 0.996, 20.504], [5.13, 7.985, 20.698], [1.56, 7.658, 16.519], [7.62, 6.243, 22.459], [8.58, 9.88, 15.062], [1.0, 6.242, 20.988], [6.249, 6.238, 20.986], [3.665, 4.485, 22.094], [7.596, 2.201, 13.489], [7.562, 4.302, 13.581], [3.417, 7.311, 14.67], [4.097, 4.568, 15.573], [8.825, 6.74, 14.871], [9.387, 4.706, 14.985], [3.655, 9.227, 17.683], [6.827, 8.174, 10.844], [2.36, 9.439, 15.415], [0.431, 2.1, 8.765], [7.492, 6.104, 12.268], [2.098, 5.396, 9.532], [9.171, 4.923, 17.882], [10.267, 2.666, 12.819], [9.23, 2.263, 14.606], [8.42, 8.668, 18.846], [6.862, 0.542, 12.56], [5.808, 2.642, 14.435]]}, "run_times": ["melt and quench of 2 cells with the learned potential PET-MAD, 64 runs (158 atoms): 1,985 to 5,179 s each on 4 vCPUs (AMD EPYC, Intel Xeon).", "r²SCAN relaxation, 127 runs (158 atoms): 90 to 595 s each on 16 vCPUs (AMD EPYC, Intel Xeon).", "HSE06 single point, 4 runs (158 atoms): 403 to 1,016 s each on 16 vCPUs (AMD EPYC, Intel Xeon)."]}